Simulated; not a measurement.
{"material": "amorphous Zn₅₉In₂₃Si₁₈ oxide", "family": "amorphous oxide semiconductors", "design": {"base": "Zn", "second": "Si", "second_percent": 18, "third": "In", "third_percent": 23, "fourth": null, "fourth_percent": 0}, "nominal_atomic_percent": {"In": 10.02, "O": 56.43, "Si": 7.84, "Zn": 25.71}, "method": "One cell of this glass, which learned potentials quenched from the melt and DFT then relaxed. One cell's values scatter about the glass's. Springs kept the hot anions from pairing. So fast a quench leaves more disorder than a real glass has, and the composition may really crystallise or unmix. VASP then calculated the cells in r²SCAN+rVV10 at one k-point, without spin. A cell counts as relaxed if no force is over 0.15 eV/Å. A learned potential proposes how the ions follow a strain or a field, and directions in which it slides are pinned. That can leave one cell's modulus a fifth too high. The moduli are Voigt's averages, an upper bound. Neighbours are counted within 1.32 times the cation's usual distance to its three nearest anions, and their means are over the cations. The mean bond length averages each kind of bond's median. The formation energy is from the elements' crystals and molecules, whose runs had their own cutoff and k-meshes, with no correction. The electrons' responses are plain r²SCAN's. ε∞ is from our DFT code, by perturbation theory on a 3×3×3 mesh, with the cells as VASP had relaxed them. The ions' part of κ is VASP's, with Born charges from a finite field at one k-point. The spectrum is VASP's, of independent electrons on a 3×3×3 mesh, with the empty bands raised by HSE06's shift. Tauc's line is fitted where α is 30,000 to 200,000 per cm, and no gap is given where it ends well below the cells' lowest transitions. The index is at 633 nm, from our DFT code's ε∞, with that spectrum's dispersion.", "check_against_measurements": {"summary": "Against measurements on dense films and bulk glasses of oxides and oxynitrides, this method's mean error, and its root-mean-square error in a change, were: density 1% low and 5% (45 cases); Young's modulus 18% low and 21% (29 cases); index 1% high and 3% (34 cases); dielectric constant κ 3% low and 37% (76 cases); Tauc gap 13% low and 23% (31 cases, and 1 with no value). Over amorphous materials of all sorts, they were 1% high and 2% for 50 bond lengths, and 1% high and 13% for 53 coordination numbers. No formation energy or thermal conductivity was compared. Those cases had ε∞ from VASP's finite field at one k-point, so the index and κ with our DFT code's ε∞ haven't been compared with measurements.", "properties": {"density": {"bar": "met", "least_change_taken_as_resolved": "12%"}, "Young's modulus": {"bar": "missed, with an error in a change of 21% (23% among films), against a bar of 11% and 64% for predicting no change", "least_change_taken_as_resolved": "26%"}, "refractive index": {"bar": "missed, with an error in a change of 4.1% among films, against a bar of 3.5% and 19% for predicting no change", "least_change_taken_as_resolved": "7%"}, "dielectric constant κ": {"bar": "missed, with an error in a change of 37% (45% among films), against a bar of 15% and 90% for predicting no change", "least_change_taken_as_resolved": "57%"}, "mean bond length": {"bar": "missed, with an error in a change of 2.7% among films, against a bar of 2% and 22% for predicting no change", "least_change_taken_as_resolved": "4%"}, "mean coordination number": {"bar": "missed, with an error in a change of 13% (15% among films), against a bar of 10% and 69% for predicting no change", "least_change_taken_as_resolved": "17%"}}}, "atoms_in_the_cell": {"In": 10, "O": 57, "Si": 8, "Zn": 26}, "density_g_per_cm3": 5.301, "youngs_modulus_gpa": 89.853, "mean_coordination": 4.5, "mean_bond_length_angstrom": 1.985, "formation_energy_ev_per_atom": -1.93, "static_dielectric_constant": 11.97, "refractive_index": 1.966, "bulk_modulus_gpa": 97.625, "shear_modulus_gpa": 33.363, "electronic_dielectric_constant": 3.722, "hse06_gap_between_levels_at_gamma_ev": 3.009, "failures": [], "structure_from_the_learned_potential": {"cubic_cell_side_angstrom": 10.834, "positions_angstrom": {"In": [[7.515, 2.473, 5.475], [8.821, 0.305, 2.476], [0.644, 3.377, 1.327], [9.372, 8.512, 10.577], [5.038, 7.546, 6.363], [5.25, 1.63, 8.051], [3.834, 3.545, 1.893], [4.073, 6.706, 2.969], [6.456, 7.357, 9.443], [8.131, 10.438, 7.761]], "O": [[3.508, 2.911, 8.216], [3.821, 10.751, 9.486], [3.787, 5.62, 1.091], [0.048, 7.613, 0.897], [2.668, 4.269, 5.588], [8.743, 4.044, 9.839], [4.747, 4.641, 3.467], [1.198, 6.743, 6.717], [9.865, 9.436, 6.664], [0.867, 3.517, 7.925], [7.401, 5.796, 8.358], [7.91, 6.909, 0.266], [5.544, 2.583, 6.126], [7.985, 9.691, 3.878], [2.003, 9.861, 5.003], [2.542, 7.267, 10.197], [5.486, 10.405, 4.167], [9.084, 1.968, 4.121], [7.729, 4.453, 4.658], [4.137, 0.081, 6.937], [2.136, 10.216, 1.356], [10.704, 1.622, 2.059], [5.503, 2.854, 0.89], [6.46, 1.821, 3.124], [0.114, 4.321, 4.797], [7.873, 1.533, 0.997], [1.962, 3.791, 3.003], [5.429, 5.502, 6.496], [7.631, 4.023, 1.989], [5.253, 0.076, 1.483], [0.104, 7.502, 4.265], [0.494, 1.842, 10.067], [1.113, 0.589, 7.85], [6.139, 7.069, 2.989], [5.103, 7.777, 0.245], [8.835, 6.824, 6.008], [10.541, 7.289, 9.094], [2.222, 7.649, 2.577], [10.161, 4.963, 2.034], [6.612, 0.379, 8.993], [6.653, 8.722, 5.96], [9.445, 1.118, 8.401], [4.92, 8.58, 8.182], [10.524, 10.214, 3.429], [2.428, 9.087, 7.711], [7.329, 0.374, 5.976], [1.265, 4.526, 10.612], [7.981, 9.631, 0.995], [8.336, 3.587, 7.295], [3.691, 7.357, 4.911], [1.478, 2.042, 5.095], [4.671, 5.96, 9.342], [6.204, 3.439, 8.89], [10.704, 10.182, 10.039], [2.688, 2.295, 0.653], [8.06, 8.638, 8.842], [3.831, 1.348, 3.449]], "Si": [[5.227, 0.705, 2.982], [3.999, 6.618, 10.656], [6.846, 9.969, 4.993], [7.607, 4.197, 8.663], [0.02, 0.649, 9.055], [6.867, 2.621, 1.667], [1.577, 3.619, 4.571], [3.811, 9.83, 8.17]], "Zn": [[1.539, 4.982, 7.07], [3.492, 0.292, 5.094], [4.747, 4.504, 8.127], [0.482, 6.158, 10.452], [2.011, 2.138, 7.078], [1.533, 9.556, 3.135], [10.436, 6.042, 5.476], [3.578, 0.491, 0.48], [2.168, 3.054, 9.674], [0.912, 9.945, 6.633], [0.329, 6.654, 2.561], [0.088, 1.173, 4.089], [0.745, 0.514, 0.757], [1.883, 7.786, 5.145], [9.348, 7.645, 7.614], [9.943, 3.11, 8.506], [6.764, 0.13, 0.041], [8.643, 5.147, 0.66], [9.608, 8.883, 4.743], [1.507, 7.645, 8.464], [6.648, 5.249, 3.264], [1.889, 8.427, 0.753], [9.309, 3.896, 3.539], [6.875, 8.074, 1.588], [7.457, 5.545, 6.272], [4.632, 4.07, 5.308]]}}, "structure_relaxed_by_dft": {"cubic_cell_side_angstrom": 10.767, "positions_angstrom": {"In": [[7.53, 2.475, 5.482], [8.764, 0.305, 2.478], [0.644, 3.325, 1.3], [9.297, 8.459, 10.531], [4.932, 7.526, 6.366], [5.232, 1.645, 7.992], [3.812, 3.473, 1.904], [4.05, 6.651, 2.94], [6.399, 7.347, 9.408], [8.07, 10.366, 7.69]], "O": [[3.513, 2.916, 8.159], [3.743, 10.732, 9.419], [3.754, 5.538, 1.068], [0.028, 7.555, 0.9], [2.677, 4.268, 5.55], [8.727, 4.065, 9.786], [4.735, 4.608, 3.43], [1.17, 6.68, 6.695], [9.772, 9.378, 6.619], [0.892, 3.475, 7.882], [7.395, 5.819, 8.278], [7.821, 6.883, 0.284], [5.543, 2.575, 6.082], [7.871, 9.602, 3.826], [1.973, 9.833, 4.946], [2.495, 7.202, 10.105], [5.387, 10.353, 4.16], [9.058, 1.93, 4.126], [7.714, 4.433, 4.628], [4.074, 0.135, 6.876], [2.148, 10.122, 1.373], [10.655, 1.592, 2.085], [5.467, 2.786, 0.863], [6.486, 1.765, 3.075], [0.108, 4.249, 4.807], [7.886, 1.538, 0.944], [1.943, 3.789, 2.983], [5.387, 5.499, 6.437], [7.576, 4.007, 1.969], [5.249, 0.014, 1.466], [0.117, 7.426, 4.23], [0.461, 1.836, 10.03], [1.117, 0.572, 7.819], [6.098, 7.053, 3.014], [5.025, 7.739, 0.284], [8.77, 6.848, 5.891], [10.43, 7.23, 9.039], [2.206, 7.546, 2.522], [10.107, 4.91, 2.016], [6.561, 0.386, 8.92], [6.577, 8.673, 5.959], [9.379, 1.095, 8.361], [4.886, 8.58, 8.164], [10.423, 10.102, 3.424], [2.409, 9.019, 7.613], [7.268, 0.38, 5.924], [1.273, 4.491, 10.54], [7.935, 9.59, 0.994], [8.341, 3.584, 7.248], [3.654, 7.343, 4.861], [1.544, 2.002, 5.061], [4.648, 5.961, 9.259], [6.202, 3.452, 8.833], [10.671, 10.084, 9.997], [2.655, 2.249, 0.654], [7.99, 8.607, 8.809], [3.838, 1.428, 3.358]], "Si": [[5.215, 0.698, 2.941], [3.949, 6.565, 10.591], [6.759, 9.903, 4.964], [7.602, 4.217, 8.597], [0.019, 0.625, 9.019], [6.853, 2.594, 1.62], [1.585, 3.594, 4.553], [3.757, 9.808, 8.106]], "Zn": [[1.612, 4.946, 7.08], [3.43, 0.354, 5.019], [4.734, 4.501, 8.058], [0.447, 6.093, 10.377], [2.036, 2.094, 7.042], [1.471, 9.404, 3.11], [10.374, 5.975, 5.462], [3.573, 0.464, 0.492], [2.185, 3.024, 9.615], [0.863, 9.913, 6.55], [0.363, 6.555, 2.54], [0.123, 1.11, 4.099], [0.759, 0.489, 0.785], [1.855, 7.746, 5.151], [9.227, 7.569, 7.572], [9.923, 3.084, 8.511], [6.748, 0.138, 0.018], [8.587, 5.149, 0.674], [9.469, 8.734, 4.715], [1.448, 7.633, 8.416], [6.627, 5.235, 3.243], [1.856, 8.368, 0.718], [9.275, 3.845, 3.51], [6.802, 8.076, 1.614], [7.38, 5.584, 6.186], [4.627, 4.039, 5.26]]}}, "run_times": ["r²SCAN response to a field in our DFT code, 4 runs (101 atoms): 25 to 28 s each on one H100."]}